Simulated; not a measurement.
{"formula": "CuSeO4", "space_group": "Pnma", "property": "orbital make-up of the electronic states", "method": {"name": "r²SCAN, with Löwdin's projections of the states", "program": "our DFT code", "known_error": "In our tests on 61 crystals, our DFT code and VASP agreed within 0.05 eV on a centre and 1 point on a share nine times in ten, but another choice of orbitals often changes a share by 10 to 60% of itself, and typically moves a centre by 0.1 eV, or by 0.3 for an early metal's d and 0.7 for a metal's p."}, "notes": ["Our DFT code projects the states on free atoms' orbitals, made orthogonal by Löwdin's method, and our own script averages over energy, so counts and shares are approximate.", "A shell's centre is the mean energy of the middle 80% of its filled states, over all its element's atoms, and its marks are the means around their 10% and 90% points. Its count includes its share of the bonds, so a formally empty shell has one too.", "What a shell has below the lowest energy that is counted, as in the 2s bands of N, O and F, is left out, so its count can be short.", "Energies are from the valence-band top, and states are counted down to −12 eV. A shell may have gaps between its marks, so its centre is a mean and needn't be a level. Weight in a distant band can pull a mark far out, and the centre too.", "The shares of the highest filled and the lowest empty state are means over any states that are degenerate with them. Those within 0.3 eV can differ, since a flatter band nearby can outweigh that state.", "The rest of the states lies in shells that aren't named, such as most elements' outer s, or in no orbital, as between the atoms. Most metals' empty p shells aren't projected on, so their neighbours' counts and shares take in part of that weight.", "These states are calculated without spin–orbit coupling, which would split Se 4p.", "The remaining notes are on the crystal's structure and ground state.", "r²SCAN can choose the wrong magnetic order, or give one to a crystal that really has none."], "caution": "The crystal's structure or ground state is in some doubt; see the notes after the results.", "structure": {"cell": {"a": 8.811, "b": 6.752, "c": 5.002}, "sites": [["Cu", "4a", 0, 0, 0], ["Se", "4c", 0.1848, 0.25, 0.4473], ["O", "4c", 0.1267, 0.25, 0.7553], ["O", "4c", 0.3773, 0.25, 0.4209], ["O", "8d", 0.1323, 0.0444, 0.2959]], "relaxed_in": "r²SCAN", "starting_structure": "a calculated one from the Materials Project"}, "values": {"filled_shells": {"Cu 3d": {"electrons_per_atom": 9.2, "centre_eV": -2.06, "lower_mark_eV": -4.5, "upper_mark_eV": -0.6}, "Se 4p": {"electrons_per_atom": 1.4, "centre_eV": -6.54, "lower_mark_eV": -7.6, "upper_mark_eV": -3.2}, "O 2p": {"electrons_per_atom": 4.9, "centre_eV": -3.57, "lower_mark_eV": -7.5, "upper_mark_eV": -1.2}}, "shares_within_0.3_eV_of_the_valence_band_top_percent": {"Cu 3d": 63, "O 2p": 32, "Se 4p": 1, "the rest": 3}, "shares_within_0.3_eV_of_the_conduction_band_bottom_percent": {"Cu 3d": 66, "O 2p": 26, "Se 4p": 2, "the rest": 7}, "shares_of_the_highest_filled_state_percent": {"Cu 3d": 60, "O 2p": 37, "the rest": 3}, "shares_of_the_lowest_empty_state_percent": {"Cu 3d": 69, "O 2p": 22, "Se 4p": 3, "the rest": 6}}, "ground_state": {"method": "r²SCAN", "program": "our DFT code", "energy_above_hull_meV_per_atom": 0, "magnetic_order": "antiferromagnetic"}, "notes_on_the_results": {"notes": ["The remaining notes are on the crystal's structure and ground state.", "Without a U, the gap in r²SCAN of a compound with moments on an open d shell can be several times too narrow."]}, "run_times": {"this_property": ["Our DFT code, r²SCAN single point with density of states (24 atoms, 60 k-points, 616-point k-mesh for the density of states, spin-polarised): 84 s on 16 vCPUs (AMD EPYC)."]}}